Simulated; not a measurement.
{"formula": "WRh5Zn4", "space_group": "P4/mmm", "property": "plasma frequency and Fermi velocity", "method": {"name": "r²SCAN", "program": "The DFT code and BoltzTraP2 26.3.1", "known_error": "In our tests on 28 metals, its plasma frequencies missed the measured ones by 13% in the median and were mostly too high, most of all in the magnets Fe and FeSn, at 1.7 and 2.6 times the measured."}, "notes": ["BoltzTraP2 interpolated the bands from 366 irreducible k-points. The sums over the Fermi surface are at 300 K, without spin–orbit coupling. The plasma frequency is Drude's, unscreened. All electrons are taken to have one mean free path λ, which isn't calculated. Correlations that make electrons heavier are left out."], "values": {"plasma_frequency_eV": 6.02, "rms_fermi_velocity_1e5_m_per_s": 6.03, "resistivity_times_mean_free_path_1e-16_ohm_m2": 8.57, "lowest_plasma_frequency_eV": 4.58, "highest_plasma_frequency_eV": 6.63, "resistivity_times_mean_free_path_along_best_axis_1e-16_ohm_m2": 7.08, "resistivity_times_mean_free_path_along_worst_axis_1e-16_ohm_m2": 14.8}, "structure": {"cell": {"a": 2.911, "c": 15.987}, "sites": [["W", "1a", 0, 0, 0], ["Rh", "1d", 0.5, 0.5, 0.5], ["Rh", "2h", 0.5, 0.5, 0.1095], ["Rh", "2h", 0.5, 0.5, 0.3063], ["Zn", "2g", 0, 0, 0.2111], ["Zn", "2g", 0, 0, 0.4033]], "relaxed_in": "r²SCAN", "starting_structure": "a calculated one from the Alexandria database"}, "ground_state": {"method": "r²SCAN", "program": "dft", "energy_above_hull_meV_per_atom": 59, "magnetic_order": "none"}, "notes_on_the_results": {"notes": ["The plasma frequency is 6.63 eV in the ab plane and 4.58 along c, with a root mean square of 6.02. On their own k-mesh, these sums have 0.52 states per eV and atom at the Fermi level.", "The resistivity times λ is 7.08 × 10⁻¹⁶ Ω m² in the ab plane and 14.8 along c, with a harmonic mean of 8.57."]}, "run_times": {"this_property": ["r²SCAN single point with band energies (10 atoms, 392 k-points, bands at 63 k-points): 18 s on 4 vCPUs (AMD EPYC).", "r²SCAN single point with band energies, 4 runs (10 atoms, 392 k-points): from 11 s (bands at 156 k-points) to 18 s (bands at 320 k-points) on 16 vCPUs (AMD EPYC), summing to 61 s.", "BoltzTraP2, band interpolation and Boltzmann transport, 3 runs (10 atoms): from 11 s (14 bands, 63 irreducible k-points) to 13 s (15 bands, 366 irreducible k-points) on 4 vCPUs (AMD EPYC), summing to 36 s.", "Together these used 20 vCPU-minutes."]}}